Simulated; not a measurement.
{"formula": "AgCrF6", "space_group": "P-1", "property": "Bader charges", "method": {"name": "r²SCAN+U (U = 1 eV on Cr), with Bader's analysis of the density", "program": "our DFT code", "known_error": "In our tests on over 100 crystals, our DFT code's and VASP's mean charges of an element differed by 0.01 e in the median, and by about 0.3 e at most, in perchlorates, where our DFT code's match a calculation with all the electrons."}, "notes": ["A Bader charge is not an oxidation state: in a salt it's usually smaller, and in an alloy it also counts how the atoms share the space.", "Our own script averages the atoms' charges, and gives any maximum of the density on a bond between two like atoms of a non-metal or metalloid to those atoms.", "The remaining notes are on the crystal's structure and ground state.", "r²SCAN+U can choose the wrong magnetic order, or give one to a crystal that really has none.", "With a U, an order of the d orbitals can distort a crystal far more than it really does."], "caution": "The crystal's structure or ground state is in some doubt; see the notes after the results.", "values": {"mean_charges_e": {"Ag": 1.34, "Cr": 2.34, "F": -0.61}, "mean_basin_volumes_Å3": {"Ag": 15.2, "Cr": 6.3, "F": 13.6}}, "structure": {"cell": {"a": 4.902, "b": 5.03, "c": 5.399, "alpha": 113.91, "beta": 91.47, "gamma": 118.26}, "sites": [["Ag", "1a", 0, 0, 0], ["Cr", "1f", 0.5, 0, 0.5], ["F", "2i", 0.1423, 0.5944, 0.287], ["F", "2i", 0.2708, 0.1432, 0.7192], ["F", "2i", 0.4288, 0.1643, 0.2654]], "relaxed_in": "r²SCAN+U (U = 1 eV on Cr)", "starting_structure": "a guess, made by putting other elements into a structure that a learned potential had relaxed, and scaling its cell"}, "ground_state": {"method": "r²SCAN+U", "program": "our DFT code", "energy_above_hull_meV_per_atom": 0, "magnetic_order": "ferrimagnetic"}, "notes_on_the_results": {"notes": ["The remaining notes are on the crystal's structure and ground state.", "The crystal's relaxation began in space group R-3 with 8 atoms in the primitive cell, and didn't keep that symmetry.", "The crystal has moments on Ag, which has no U, and in our tests on such compounds the gap in r²SCAN+U was typically a third of HSE06's."]}, "run_times": {"this_property": ["Our DFT code, r²SCAN+U single point with Bader charges (32 atoms, 250 k-points, spin-polarised): 3.9 min on 16 vCPUs (AMD EPYC)."]}}